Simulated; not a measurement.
{"material": "amorphous SiO₂/largely crystalline HfO₂ with an oxide layer of 75% Ba and 25% Po", "family": "dipole layers between amorphous silica and largely crystalline hafnia", "design": {"dopant": "Ba", "codopant": "Po", "share": 25}, "added_cations_1e14_per_cm2": {"Ba": 5.44, "Po": 1.81}, "method": "Learned potentials made this structure. NEP89 quenched the two films, and PET-MAD relaxed them, and then, with every mass set to 25 u, melted the middle of the stack at 5000 K, held it at 3200 K for 4.5 ps, cooled it to 1400 K in 9 ps and then to 100 K, and relaxed it. r²SCAN at 500 eV (PAW, Γ point, dipole correction) then relaxed it for up to 12 steps, towards 0.12 eV/Å. Atoms tagged 0 stayed where the potentials put them, and those tagged 2 moved as one body. The undoped stacks' and crystalline oxides' values were calculated beforehand in the DFT code, with the same PAW files. A threshold shift is the vacuum step of a blank, which is the same stack with a layer of HfO₂, less this stack's.", "check_against_measurements": "This method missed its check: for six elements, differences between mean shifts were 0.32 V off, where 0.25 was allowed and predicting no change gives 0.44. That supports a large change's direction, and not its size. The other quantities are unchecked. No measured shift was compared for Ba. No measured shift was compared for Po.", "limits": "There is no silicon channel, gate metal or fixed charge, and the layer was put at the interface by hand. The potentials have no explicit long-range electrostatics. PET-MAD's energies favour large dipoles more than r²SCAN's do, so it probably exaggerates differences between layers. The slab's free faces can set its gap. The melt's height is fixed by an assumed volume for each oxide, which the added thickness mostly repeats.", "note": "This is one small glass. Its step scatters from glass to glass by 0.6 to 1.2 V, depending on the layer, so only the mean of many is a prediction. A state's shares are as the DFT code divides it among the atoms, and another division would give other shares.", "zero_of_the_shifts": "The blank only adds HfO₂ to HfO₂, which should shift nothing, yet its vacuum step lies 0.26 ± 0.05 V from that of the stack with no layer, for an unknown cause. So the zero of these shifts is unsure by about that much, and those from the blank were mostly more negative than the measured ones.", "threshold_shift_of_all_cells_V": {"mean": -1.208, "standard_error": 0.083, "cells": 128, "mean_from_the_stack_with_no_layer": -0.944}, "r2SCAN": {"vacuum_step_hafnia_less_silica_eV": -0.304, "slab_gap_eV": 3.348, "highest_filled_state_shares": {"Si": 0.0, "O": 0.95, "Hf": 0.05, "Po": 0.0, "Ba": 0.0}, "lowest_empty_state_shares": {"Si": 0.04, "O": 0.48, "Hf": 0.0, "Po": 0.4, "Ba": 0.07}, "threshold_shift_V": -1.561, "largest_force_left_eV_per_angstrom": 0.061, "dopants": {"Ba": {"effective_coordination_number": 5.6, "oxygen_bond_angstrom": 2.705, "share_of_its_oxygens_on_Si": 0.73, "share_of_its_oxygens_on_Hf": 0.4}, "Po": {"effective_coordination_number": 4.02, "oxygen_bond_angstrom": 2.114, "share_of_its_oxygens_on_Si": 0.75, "share_of_its_oxygens_on_Hf": 0.0}}, "Si_O_Si_bridges": 39, "oxygens_on_one_Si": 18, "O_O_bonds": 0}, "structure_from_the_learned_potentials": {"cell_angstrom": [10.5, 10.5, 30.0], "elements": "Si O O O O Si O Si O O O O O O O O Si O O O O Si Si O Si Si Si Si O O O O O O O O O Si O O O Si Si O O O Si O Si Si Si Si O O Si O O O O O O O Si Si O O Si Si O Si O O O O O O O Hf O O O O O O Hf Hf Hf Hf Hf Hf Hf O O Hf Hf Hf Hf Hf Hf Hf Hf Hf Hf O O O O O Hf O O O Hf O O Hf O O O O O O O O O O O O O Hf O O Hf O O O O O Hf O O O O O Po O O Ba Ba O Ba Po O Ba O O O Ba O O O Ba", "tags": "000001100110010111111111100010001000000110111110011101001001010011111110221112121112121112222121111112212212211121221112221222122211222211122112111111111111111111", "positions_angstrom": [[9.438, 1.567, 7.489], [3.667, 6.087, 7.648], [10.252, 8.343, 5.868], [7.912, 2.169, 7.642], [0.241, 3.894, 8.77], [1.812, 6.754, 13.055], [0.312, 3.163, 14.986], [0.986, 3.529, 7.396], [6.335, 0.138, 7.403], [6.165, 4.12, 10.53], [9.104, 0.9, 14.533], [3.45, 8.221, 9.171], [4.907, 9.695, 5.511], [10.484, 9.852, 11.73], [9.073, 8.654, 8.368], [1.612, 7.247, 17.122], [0.265, 6.382, 17.309], [3.433, 4.259, 10.775], [8.733, 2.792, 10.455], [3.186, 6.364, 13.921], [1.534, 5.413, 12.104], [4.915, 5.034, 10.748], [5.363, 2.94, 15.339], [2.147, 8.189, 12.146], [10.26, 2.738, 9.806], [6.342, 1.71, 7.758], [2.511, 9.424, 8.581], [1.383, 8.343, 6.072], [7.123, 9.141, 15.362], [2.467, 2.821, 7.519], [5.47, 8.047, 7.452], [5.261, 2.635, 6.942], [3.739, 1.163, 18.836], [9.355, 0.16, 6.708], [1.267, 4.969, 6.722], [10.402, 2.577, 6.633], [9.43, 6.233, 9.108], [3.481, 10.419, 5.923], [10.253, 1.352, 8.883], [2.024, 10.056, 10.044], [5.099, 6.335, 9.711], [2.72, 5.62, 6.402], [2.1, 3.938, 11.675], [8.694, 8.148, 10.81], [6.268, 1.711, 9.419], [5.115, 5.734, 12.254], [8.826, 9.625, 11.465], [7.583, 8.795, 6.123], [6.082, 9.27, 6.588], [7.401, 1.693, 10.606], [4.747, 5.863, 13.813], [9.626, 7.688, 9.493], [2.229, 6.995, 5.638], [0.632, 7.908, 10.056], [9.071, 9.065, 6.779], [2.196, 9.582, 5.353], [1.693, 2.606, 17.163], [1.453, 8.596, 7.678], [3.56, 4.339, 5.735], [5.758, 6.892, 14.562], [3.37, 10.364, 7.563], [1.49, 0.374, 14.329], [4.518, 7.212, 8.46], [3.714, 2.834, 6.422], [4.548, 9.282, 14.825], [9.325, 7.062, 17.057], [5.692, 8.335, 15.469], [0.29, 3.234, 16.641], [8.089, 9.562, 12.876], [1.225, 8.988, 11.051], [0.836, 3.038, 10.99], [3.457, 1.497, 5.492], [0.231, 9.881, 22.621], [3.735, 2.107, 22.829], [8.962, 6.076, 20.695], [0.269, 3.595, 19.153], [5.458, 0.857, 20.66], [7.234, 0.635, 24.209], [7.208, 1.184, 18.908], [7.23, 9.881, 22.622], [7.271, 3.674, 18.966], [5.491, 6.09, 20.657], [0.246, 1.083, 18.98], [5.482, 7.042, 24.64], [7.211, 4.965, 20.506], [3.733, 0.633, 24.208], [9.0, 2.275, 19.246], [7.2, 10.237, 20.461], [2.027, 7.594, 19.302], [1.982, 8.472, 23.105], [8.983, 3.225, 23.125], [8.981, 4.599, 24.594], [1.984, 1.785, 24.645], [8.893, 7.586, 19.283], [5.483, 8.472, 23.105], [0.22, 10.181, 20.49], [1.952, 2.313, 19.323], [5.49, 2.371, 19.163], [5.5, 7.588, 19.078], [3.744, 4.994, 20.543], [3.75, 10.224, 20.479], [7.232, 5.891, 24.219], [3.732, 5.892, 24.219], [7.281, 8.857, 18.978], [8.982, 7.04, 24.64], [5.481, 9.846, 24.572], [3.725, 6.388, 18.912], [1.98, 4.599, 24.594], [5.483, 3.224, 23.126], [5.444, 8.789, 20.847], [0.237, 6.241, 18.95], [1.996, 8.776, 20.97], [0.232, 5.891, 24.218], [7.207, 6.341, 18.848], [3.73, 4.632, 22.64], [0.233, 0.635, 24.208], [2.011, 0.793, 20.731], [0.402, 4.906, 16.665], [4.879, 4.448, 14.673], [0.231, 4.633, 22.638], [5.482, 4.6, 24.593], [7.233, 4.633, 22.639], [0.206, 8.769, 19.03], [0.233, 2.11, 22.829], [8.985, 9.844, 24.573], [1.981, 7.041, 24.638], [3.605, 8.936, 18.906], [3.732, 7.355, 22.823], [0.231, 7.354, 22.821], [8.983, 8.47, 23.105], [5.495, 3.525, 20.905], [6.909, 2.735, 14.866], [1.984, 3.224, 23.125], [8.983, 1.784, 24.647], [7.232, 7.354, 22.822], [7.234, 2.109, 22.83], [8.962, 3.51, 20.97], [5.4, 7.787, 16.986], [0.225, 4.91, 20.6], [5.485, 1.784, 24.647], [1.983, 9.846, 24.573], [1.975, 6.079, 20.727], [8.963, 8.762, 20.966], [3.728, 9.88, 22.62], [0.381, 1.806, 13.519], [2.364, 2.876, 12.884], [3.646, 3.68, 19.042], [9.774, 8.81, 15.096], [7.634, 4.8, 16.641], [9.345, 2.784, 17.183], [3.77, 0.428, 12.847], [7.154, 0.632, 14.08], [8.962, 0.778, 20.713], [3.093, 0.016, 16.574], [4.439, 1.725, 14.881], [0.553, 7.065, 13.935], [8.244, 0.273, 10.497], [8.164, 5.412, 11.094], [5.336, 3.192, 16.955], [6.768, 1.68, 12.099], [1.986, 3.527, 21.025], [3.224, 4.998, 16.76]]}, "structure_after_r2SCAN": {"cell_angstrom": [10.5, 10.5, 30.0], "elements": "Si O O O O Si O Si O O O O O O O O Si O O O O Si Si O Si Si Si Si O O O O O O O O O Si O O O Si Si O O O Si O Si Si Si Si O O Si O O O O O O O Si Si O O Si Si O Si O O O O O O O Hf O O O O O O Hf Hf Hf Hf Hf Hf Hf O O Hf Hf Hf Hf Hf Hf Hf Hf Hf Hf O O O O O Hf O O O Hf O O Hf O O O O O O O O O O O O O Hf O O Hf O O O O O Hf O O O O O Po O O Ba Ba O Ba Po O Ba O O O Ba O O O Ba", "tags": "000001100110010111111111100010001000000110111110011101001001010011111110221112121112121112222121111112212212211121221112221222122211222211122112111111111111111111", "positions_angstrom": [[9.438, 1.567, 7.489], [3.667, 6.087, 7.648], [10.252, 8.343, 5.868], [7.912, 2.169, 7.642], [0.241, 3.894, 8.77], [1.766, 6.96, 12.953], [0.261, 3.756, 14.874], [0.986, 3.529, 7.396], [6.335, 0.138, 7.403], [6.219, 4.209, 10.664], [9.137, 1.298, 14.475], [3.45, 8.221, 9.171], [4.907, 9.695, 5.511], [10.431, 9.998, 11.646], [9.073, 8.654, 8.368], [1.551, 8.03, 16.928], [0.247, 7.108, 17.166], [3.487, 4.399, 10.739], [8.768, 2.81, 10.474], [3.157, 6.657, 13.821], [1.547, 5.625, 11.971], [4.974, 5.156, 10.761], [5.436, 3.405, 15.275], [2.12, 8.391, 12.098], [10.288, 2.746, 9.812], [6.342, 1.71, 7.758], [2.511, 9.424, 8.581], [1.383, 8.343, 6.072], [7.127, 9.569, 15.32], [2.467, 2.821, 7.519], [5.47, 8.047, 7.452], [5.261, 2.635, 6.942], [3.675, 1.942, 18.713], [9.355, 0.16, 6.708], [1.267, 4.969, 6.722], [10.402, 2.577, 6.633], [9.43, 6.233, 9.108], [3.481, 10.419, 5.923], [10.253, 1.352, 8.883], [2.0, 10.13, 9.976], [5.194, 6.363, 9.649], [2.72, 5.62, 6.402], [2.128, 4.141, 11.617], [8.664, 8.214, 10.833], [6.23, 1.804, 9.404], [5.12, 6.021, 12.173], [8.773, 9.732, 11.438], [7.583, 8.795, 6.123], [6.082, 9.27, 6.588], [7.382, 1.765, 10.577], [4.748, 6.26, 13.714], [9.592, 7.698, 9.516], [2.229, 6.995, 5.638], [0.59, 7.979, 10.068], [9.071, 9.065, 6.779], [2.196, 9.582, 5.353], [1.658, 3.345, 17.042], [1.453, 8.596, 7.678], [3.56, 4.339, 5.735], [5.709, 7.374, 14.41], [3.37, 10.364, 7.563], [1.469, 0.826, 14.348], [4.518, 7.212, 8.46], [3.714, 2.834, 6.422], [4.585, 9.798, 14.667], [9.284, 7.743, 16.909], [5.67, 8.812, 15.346], [0.256, 3.979, 16.526], [8.097, 9.841, 12.872], [1.167, 9.124, 11.003], [0.899, 3.125, 10.961], [3.457, 1.497, 5.492], [0.164, 10.766, 22.481], [3.668, 2.992, 22.689], [8.924, 6.922, 20.531], [0.214, 4.398, 19.01], [5.402, 1.687, 20.535], [7.167, 1.52, 24.07], [7.156, 1.973, 18.765], [7.163, 10.765, 22.483], [7.206, 4.477, 18.832], [5.431, 6.93, 20.521], [0.177, 1.881, 18.839], [5.415, 7.926, 24.501], [7.162, 5.786, 20.371], [3.666, 1.518, 24.068], [8.936, 3.089, 19.12], [7.143, 11.053, 20.319], [1.964, 8.395, 19.18], [1.915, 9.357, 22.966], [8.916, 4.11, 22.985], [8.914, 5.484, 24.455], [1.916, 2.67, 24.505], [8.827, 8.401, 19.124], [5.416, 9.356, 22.965], [0.151, 11.001, 20.345], [1.897, 3.113, 19.191], [5.435, 3.158, 19.042], [5.433, 8.362, 18.985], [3.676, 5.804, 20.408], [3.691, 11.043, 20.344], [7.164, 6.776, 24.08], [3.665, 6.777, 24.079], [7.188, 9.646, 18.834], [8.914, 7.925, 24.501], [5.414, 10.731, 24.432], [3.64, 7.168, 18.793], [1.913, 5.484, 24.454], [5.416, 4.108, 22.986], [5.378, 9.628, 20.717], [0.237, 7.02, 18.795], [1.941, 9.623, 20.808], [0.165, 6.776, 24.078], [7.156, 7.13, 18.713], [3.663, 5.516, 22.5], [0.166, 1.52, 24.069], [1.944, 1.628, 20.6], [0.431, 5.64, 16.506], [4.96, 4.902, 14.61], [0.164, 5.518, 22.499], [5.415, 5.484, 24.454], [7.166, 5.518, 22.499], [0.145, 9.559, 18.889], [0.166, 2.995, 22.69], [8.918, 10.729, 24.434], [1.914, 7.926, 24.499], [3.581, 9.712, 18.764], [3.665, 8.24, 22.684], [0.164, 8.239, 22.682], [8.916, 9.355, 22.966], [5.434, 4.38, 20.766], [6.974, 3.148, 14.801], [1.917, 4.108, 22.985], [8.916, 2.668, 24.507], [7.165, 8.239, 22.683], [7.167, 2.994, 22.691], [8.897, 4.368, 20.822], [5.31, 8.267, 16.838], [0.174, 5.73, 20.459], [5.418, 2.669, 24.508], [1.916, 10.731, 24.434], [1.908, 6.927, 20.62], [8.886, 9.612, 20.798], [3.66, 10.765, 22.481], [0.374, 2.261, 13.574], [2.377, 3.192, 12.901], [3.604, 4.472, 18.9], [9.933, 9.258, 14.867], [7.53, 5.581, 16.545], [9.287, 3.585, 17.052], [3.824, 0.862, 12.77], [7.187, 0.998, 14.095], [8.898, 1.622, 20.585], [3.134, 0.66, 16.499], [4.55, 2.166, 14.794], [0.462, 7.232, 13.781], [8.143, 0.311, 10.41], [8.251, 5.442, 11.202], [5.335, 3.731, 16.868], [6.738, 1.795, 12.057], [1.936, 4.379, 20.87], [3.259, 5.746, 16.658]]}, "run_times": ["melt and quench of 2 cells with the learned potential PET-MAD, 64 runs (162 atoms): 1,970 to 12,846 s each on 4 vCPUs (AMD EPYC, Intel Xeon).", "r²SCAN relaxation, 128 runs (162 atoms): 371 to 2,532 s each on 16 vCPUs (AMD EPYC, Intel Xeon).", "HSE06 single point, 4 runs (162 atoms): 584 to 1,464 s each on 16 vCPUs (AMD EPYC, Intel Xeon)."]}